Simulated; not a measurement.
{"formula": "Sc3TiTa3N8", "space_group": "R-3m", "property": "plasma frequency and Fermi velocity", "method": {"name": "r²SCAN", "program": "The DFT code and BoltzTraP2 26.3.1", "known_error": "In our tests on 28 metals, its plasma frequencies missed the measured ones by 13% in the median and were mostly too high, most of all in the magnets Fe and FeSn, at 1.7 and 2.6 times the measured."}, "notes": ["BoltzTraP2 interpolated the bands from 344 irreducible k-points. The sums over the Fermi surface are at 300 K, without spin–orbit coupling. The plasma frequency is Drude's, unscreened. All electrons are taken to have one mean free path λ, which isn't calculated. Correlations that make electrons heavier are left out."], "values": {"plasma_frequency_eV": 4.77, "rms_fermi_velocity_1e5_m_per_s": 6.57, "resistivity_times_mean_free_path_1e-16_ohm_m2": 15.2, "lowest_plasma_frequency_eV": 3.98, "highest_plasma_frequency_eV": 5.12, "resistivity_times_mean_free_path_along_best_axis_1e-16_ohm_m2": 13.3, "resistivity_times_mean_free_path_along_worst_axis_1e-16_ohm_m2": 21.2}, "structure": {"cell": {"a": 6.133, "c": 15.44}, "sites": [["Sc", "9d", 0.5, 0, 0.5], ["Ti", "3a", 0, 0, 0], ["Ta", "9e", 0.5, 0, 0], ["N", "6c", 0, 0, 0.2514], ["N", "18h", 0.162, 0.838, 0.0758]], "relaxed_in": "r²SCAN", "starting_structure": "a calculated one from the Alexandria database"}, "ground_state": {"method": "r²SCAN", "program": "dft", "energy_above_hull_meV_per_atom": 62, "magnetic_order": "none"}, "notes_on_the_results": {"notes": ["The plasma frequency is 5.12 eV in the ab plane and 3.98 along c, with a root mean square of 4.77. On their own k-mesh, these sums have 0.23 states per eV and atom at the Fermi level.", "The resistivity times λ is 13.3 × 10⁻¹⁶ Ω m² in the ab plane and 21.2 along c, with a harmonic mean of 15.2."]}, "run_times": {"this_property": ["r²SCAN single point with band energies, 5 runs (15 atoms, 320 k-points): from 7 s (bands at 49 k-points) to 50 s (bands at 344 k-points) on 16 vCPUs, summing to 1.8 min.", "BoltzTraP2, band interpolation and Boltzmann transport, 3 runs (15 atoms, 5 bands): from 5 s (146 irreducible k-points) to 6 s (49 irreducible k-points) on 4 vCPUs (Intel Xeon), summing to 16 s.", "Together these used 30 vCPU-minutes."]}}